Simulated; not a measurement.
{"title": "Ga in place of Si, by its depth in Cl-covered Si(001)-2×1", "sort": "surface segregation", "process": "epitaxy on Si from the vapour, or its doping, pretreatment or contamination", "equation": "Ga (deep) + Si (shallow) → Ga (shallow) + Si (deep)", "surface": "Cl-covered Si(001)-2×1: rows of dimers, eight to a cell. Each dangling bond bears Cl.", "series": [{"series": "surface segregation, as the dopant changes (crystal: Si; face: (001)-2×1; cover: Cl)", "what_changes": "the dopant", "here": "Ga"}, {"series": "surface segregation, as the cover changes (dopant: Ga; crystal: Si; face: (001)-2×1)", "what_changes": "the cover", "here": "Cl"}, {"series": "surface segregation, as the crystal changes (dopant: Ga; face: (001)-2×1; cover: Cl)", "what_changes": "the crystal", "here": "Si"}, {"series": "surface segregation, as the face changes (dopant: Ga; crystal: Si; cover: Cl)", "what_changes": "the face", "here": "(001)-2×1"}], "method": {"slab": "The slab has 14 atomic layers, and was built at the bulk's r²SCAN+rVV10 lattice constants. Its lowest two layers are held, as is the underside's ending of H. The top's reconstruction and cover were chosen, and weren't tested against others. The dopant was relaxed from the lattice's sites. No other form, such as an interstitial, was searched for. For this record DFT relaxed all but the 64 held atoms of the slab's 272 (GaSi₂₂₃H₃₂Cl₁₆), in a periodic cell of 15.37 by 15.37 Å at 90° (2.36 nm²) that is 32.5 Å high.", "dft": "Plane-wave PAW DFT in our DFT code, with a cutoff of 510 eV (around which the plane waves fade out), the single k-point (0.25, 0.25), Gaussian smearing of 0.02 eV and a dipole correction. Each gas is one molecule in a box, at the same cutoff. Structures were converged on r²SCAN+rVV10's own forces, to 0.03 eV/Å unless a doubt says otherwise, by our optimiser, in which a learned potential only chooses the next point. Each energy is then a single point with a search for lower electronic states, magnetic ones included. The values in HSE06-D3(BJ), rev-vdW-DF2, RPBE and ωB97M-V are such single points on r²SCAN+rVV10's structures, and not those methods' own minima or saddles. RPBE has no dispersion term, so can put a state that dispersion binds, as it does a large adsorbed molecule, far too high.", "search": "Each slab was relaxed by DFT from the built lattice, with no search for rebuilt forms, so a lower form may exist."}, "known_errors": ["This sort of step missed our check against measurements. Against 6 measured segregation enthalpies on Si(001) and Ge(001), r²SCAN+rVV10 was off by 0.29 eV on average (53% of their mean size), and too low in 4. On the same structures the error was 0.30 eV (53%) in HSE06-D3(BJ), 0.26 eV (47%) in rev-vdW-DF2, 0.28 eV (51%) in RPBE. Of 9 differences over 0.3 eV between those cases, r²SCAN+rVV10 had the right sign in 8, and was off by 0.39 eV (72%) on average. The references are all one laboratory's, from growth that may not have reached equilibrium, and no compound was checked.", "On our structures, mostly of non-metals, VASP's single points repeated 133 of r²SCAN+rVV10's barriers to 0.008 eV on average (1% of their mean size), and 159 reaction energies to 0.012 eV (1%). A finer k-mesh moved such values by under 0.01 eV on average (under 1%), and by 0.17 eV at most.", "Segregation energies can depend more on the k-mesh than that average, where the dopant gives a carrier. A dopant can also give its carrier to the surface's own states, and its energy then needn't have levelled off by the deep reference's layer.", "Energies are electronic ones, extrapolated to no smearing, with no zero-point, thermal or entropy terms and no spin–orbit coupling. They hold for this slab and coverage, and the slab's size wasn't varied for this case."], "values": [{"quantity": "segregation energy to the top atomic layer", "definition": "The neutral slab's energy with the Ga atom there, less that with it in the ninth atomic layer, so it's negative where the shallower site is favoured. There is one Ga atom to 236 Å² of the face, so neither state is the dilute bulk's. In a covered site the Ga atom starts bonded to that site's Cl.", "eV": {"r²SCAN+rVV10": -0.07, "HSE06-D3(BJ)": -0.12, "rev-vdW-DF2": -0.1, "RPBE": -0.19}, "agreement": "The slab's 3 methods with dispersion agree on the sign, and span 0.05 eV. RPBE, without dispersion, has the same sign as r²SCAN+rVV10."}, {"quantity": "segregation energy to the second atomic layer", "definition": "As for the value before, at this site.", "eV": {"r²SCAN+rVV10": 0.04, "HSE06-D3(BJ)": 0.02, "rev-vdW-DF2": 0.0, "RPBE": -0.05}, "agreement": "The slab's 3 methods with dispersion span 0.04 eV. RPBE, without dispersion, has the opposite sign to r²SCAN+rVV10."}, {"quantity": "segregation energy to the third atomic layer (between the dimer rows)", "definition": "As for the value before, at this site.", "eV": {"r²SCAN+rVV10": -0.13, "HSE06-D3(BJ)": -0.12, "rev-vdW-DF2": -0.15, "RPBE": -0.2}, "agreement": "The slab's 3 methods with dispersion agree on the sign, and span 0.03 eV, or 23% of r²SCAN+rVV10's value. RPBE, without dispersion, has the same sign as r²SCAN+rVV10."}, {"quantity": "segregation energy to the third atomic layer (under a dimer row)", "definition": "As for the value before, at this site.", "eV": {"r²SCAN+rVV10": 0.11, "HSE06-D3(BJ)": 0.15, "rev-vdW-DF2": 0.1, "RPBE": 0.07}, "agreement": "The slab's 3 methods with dispersion agree on the sign, and span 0.05 eV, or 45% of r²SCAN+rVV10's value. RPBE, without dispersion, has the same sign as r²SCAN+rVV10."}, {"quantity": "segregation energy to the fourth atomic layer (between the dimer rows)", "definition": "As for the value before, at this site.", "eV": {"r²SCAN+rVV10": -0.08, "HSE06-D3(BJ)": -0.08, "rev-vdW-DF2": -0.1, "RPBE": -0.11}, "agreement": "The slab's 3 methods with dispersion agree on the sign, and span 0.02 eV. RPBE, without dispersion, has the same sign as r²SCAN+rVV10."}, {"quantity": "segregation energy to the fourth atomic layer (under a dimer row)", "definition": "As for the value before, at this site.", "eV": {"r²SCAN+rVV10": 0.09, "HSE06-D3(BJ)": 0.09, "rev-vdW-DF2": 0.09, "RPBE": 0.08}, "agreement": "The slab's 3 methods with dispersion agree on the sign, and span 0.00 eV. RPBE, without dispersion, has the same sign as r²SCAN+rVV10."}, {"quantity": "segregation energy to the sixth atomic layer", "definition": "As for the value before, at this site.", "eV": {"r²SCAN+rVV10": -0.01, "HSE06-D3(BJ)": -0.02, "rev-vdW-DF2": -0.01, "RPBE": -0.02}, "agreement": "The slab's 3 methods with dispersion agree on the sign, and span 0.01 eV."}, {"quantity": "segregation energy to the top atomic layer, with that site's Cl gone to the gas as ½ Cl₂", "definition": "The energy of the slab with a bare Ga atom in its top layer and of half a Cl₂ molecule, less that of the wholly covered slab with the Ga atom in the ninth atomic layer.", "eV": {"r²SCAN+rVV10": 1.55, "HSE06-D3(BJ)": 1.29, "rev-vdW-DF2": 1.42, "RPBE": 1.04}, "agreement": "The slab's 3 methods with dispersion agree on the sign, and span 0.26 eV, or 17% of r²SCAN+rVV10's value. RPBE, without dispersion, has the same sign as r²SCAN+rVV10."}], "notes": ["HSE06-D3(BJ)'s values are less sure, since the program warned of the state “Ga in the top atomic layer”, the state “Ga in the second atomic layer”, the state “Ga in the third atomic layer (between the dimer rows)”, the state “Ga in the third atomic layer (under a dimer row)”, the state “Ga in the fourth atomic layer (between the dimer rows)”, the state “Ga in the fourth atomic layer (under a dimer row)”, the state “Ga in the sixth atomic layer” and the state “Ga in the ninth atomic layer” (gap may close)."], "states": {"about": "All of these are r²SCAN+rVV10's, unless a key names another method. An atom's number is its place in the cell, and a bonded neighbour is any atom within about 1.3 times the sum of the covalent radii, which at a saddle can be a mere contact. Bader's charges are left out where their basins were doubtful, and on a slab with covalent bonds between like atoms, where their signs can mislead. Löwdin's are on another scale, and are too positive by the electrons that their orbitals miss, as their mean shows. Atoms' moments are Hirshfeld's. A slab's gap and edges are those of the whole thin slab at its k-points, surface states and underside included, so they aren't the material's own. Those points omit Γ, so they can overstate even the slab's gap, and serve only to compare states. Where a molecule has no bound empty level, its LUMO is a state of its box. The dipole is the whole cell's, and is positive where its positive end is on top.", "each": [{"state": "Ga in the top atomic layer", "formula": "GaSi₂₂₃H₃₂Cl₁₆", "forms_relaxed_by_dft": 1, "bonded_neighbours_Å": {"Ga11": "Cl271 2.16, Si12 2.44, Si23 2.48, Si27 2.49"}, "loewdin_charges_e": {"Ga11": 0.12, "mean of all atoms": 0.04}, "moments_muB": {"cell": 1.0, "Si27": 0.13, "Si23": 0.11}, "gap_eV": {"r²SCAN+rVV10": 0.16, "HSE06-D3(BJ)": 0.39}, "band_edges_from_the_vacuum_eV": {"r²SCAN+rVV10": {"highest_filled": -6.2, "lowest_empty": -6.04}, "HSE06-D3(BJ)": {"highest_filled": -6.5, "lowest_empty": -6.11}}, "dipole_e_Å": -1.41, "positions_Å": "Ga11 8.47 7.68 24.71; Si12 10.91 7.69 24.58; Si23 7.76 5.79 23.28; Si27 7.77 9.60 23.27; Cl271 7.62 7.71 26.69"}, {"state": "Ga in the second atomic layer", "formula": "GaSi₂₂₃H₃₂Cl₁₆", "forms_relaxed_by_dft": 1, "bonded_neighbours_Å": {"Ga23": "Si38 2.37, Si39 2.41, Si11 2.42, Si7 2.44"}, "loewdin_charges_e": {"Ga23": -0.24, "mean of all atoms": 0.04}, "moments_muB": {"cell": 1.0, "Si7": 0.11}, "gap_eV": {"r²SCAN+rVV10": 0.1, "HSE06-D3(BJ)": 0.28}, "band_edges_from_the_vacuum_eV": {"r²SCAN+rVV10": {"highest_filled": -6.09, "lowest_empty": -5.98}, "HSE06-D3(BJ)": {"highest_filled": -6.35, "lowest_empty": -6.07}}, "dipole_e_Å": -1.26, "positions_Å": "Si7 8.47 3.83 24.59; Si11 8.45 7.71 24.61; Ga23 7.73 5.78 23.33; Si38 5.74 5.77 22.05; Si39 9.60 5.76 21.81"}, {"state": "Ga in the third atomic layer (between the dimer rows)", "formula": "GaSi₂₂₃H₃₂Cl₁₆", "forms_relaxed_by_dft": 1, "bonded_neighbours_Å": {"Ga38": "Si22 2.38, Si23 2.38, Si58 2.43, Si54 2.43"}, "loewdin_charges_e": {"Ga38": -0.22, "mean of all atoms": 0.04}, "moments_muB": {"cell": 0.98}, "gap_eV": {"r²SCAN+rVV10": 0.06, "HSE06-D3(BJ)": 0.19}, "band_edges_from_the_vacuum_eV": {"HSE06-D3(BJ)": {"highest_filled": -6.44, "lowest_empty": -6.25}}, "dipole_e_Å": -1.38, "positions_Å": "Si22 3.72 5.77 23.33; Si23 7.81 5.76 23.33; Ga38 5.77 5.77 22.11; Si54 5.77 3.84 20.62; Si58 5.76 7.69 20.62"}, {"state": "Ga in the third atomic layer (under a dimer row)", "formula": "GaSi₂₂₃H₃₂Cl₁₆", "forms_relaxed_by_dft": 1, "bonded_neighbours_Å": {"Ga39": "Si55 2.39, Si24 2.39, Si23 2.39, Si59 2.39"}, "loewdin_charges_e": {"Ga39": -0.24, "mean of all atoms": 0.04}, "moments_muB": {"cell": 0.97}, "gap_eV": {"r²SCAN+rVV10": 0.06, "HSE06-D3(BJ)": 0.21}, "band_edges_from_the_vacuum_eV": {"HSE06-D3(BJ)": {"highest_filled": -6.47, "lowest_empty": -6.27}}, "dipole_e_Å": -1.44, "positions_Å": "Si23 7.74 5.77 23.34; Si24 11.48 5.77 23.34; Ga39 9.61 5.77 21.84; Si55 9.61 3.84 20.43; Si59 9.61 7.70 20.44"}, {"state": "Ga in the fourth atomic layer (between the dimer rows)", "formula": "GaSi₂₂₃H₃₂Cl₁₆", "forms_relaxed_by_dft": 1, "bonded_neighbours_Å": {"Ga58": "Si75 2.39, Si74 2.39, Si38 2.41, Si42 2.41"}, "loewdin_charges_e": {"Ga58": -0.23, "mean of all atoms": 0.04}, "gap_eV": {"r²SCAN+rVV10": 0.01, "HSE06-D3(BJ)": 0.12}, "band_edges_from_the_vacuum_eV": {"HSE06-D3(BJ)": {"highest_filled": -6.4, "lowest_empty": -6.28}}, "dipole_e_Å": -1.39, "positions_Å": "Si38 5.76 5.74 22.07; Si42 5.76 9.63 22.07; Ga58 5.76 7.69 20.65; Si74 3.87 7.69 19.19; Si75 7.66 7.69 19.19"}, {"state": "Ga in the fourth atomic layer (under a dimer row)", "formula": "GaSi₂₂₃H₃₂Cl₁₆", "forms_relaxed_by_dft": 1, "bonded_neighbours_Å": {"Ga59": "Si76 2.36, Si75 2.36, Si39 2.38, Si43 2.38"}, "loewdin_charges_e": {"Ga59": -0.25, "mean of all atoms": 0.04}, "moments_muB": {"cell": 0.85}, "gap_eV": {"r²SCAN+rVV10": 0.04, "HSE06-D3(BJ)": 0.17}, "band_edges_from_the_vacuum_eV": {"HSE06-D3(BJ)": {"highest_filled": -6.39, "lowest_empty": -6.22}}, "dipole_e_Å": -1.38, "positions_Å": "Si39 9.61 5.73 21.81; Si43 9.61 9.65 21.80; Ga59 9.61 7.69 20.45; Si75 7.61 7.69 19.20; Si76 11.61 7.69 19.20"}, {"state": "Ga in the sixth atomic layer", "formula": "GaSi₂₂₃H₃₂Cl₁₆", "forms_relaxed_by_dft": 1, "bonded_neighbours_Å": {"Ga87": "Si71 2.37, Si103 2.38, Si102 2.39, Si75 2.39"}, "loewdin_charges_e": {"Ga87": -0.24, "mean of all atoms": 0.04}, "moments_muB": {"cell": 0.86}, "gap_eV": {"r²SCAN+rVV10": 0.04, "HSE06-D3(BJ)": 0.16}, "band_edges_from_the_vacuum_eV": {"HSE06-D3(BJ)": {"highest_filled": -6.34, "lowest_empty": -6.19}}, "dipole_e_Å": -1.27, "positions_Å": "Si71 7.62 3.81 19.21; Si75 7.61 7.71 19.20; Ga87 7.66 5.75 17.84; Si102 5.73 5.77 16.44; Si103 9.62 5.77 16.50"}, {"state": "Ga in the ninth atomic layer", "formula": "GaSi₂₂₃H₃₂Cl₁₆", "forms_relaxed_by_dft": 1, "bonded_neighbours_Å": {"Ga139": "Si122 2.37, Si155 2.38, Si123 2.38, Si151 2.38"}, "loewdin_charges_e": {"Ga139": -0.25, "mean of all atoms": 0.04}, "gap_eV": {"r²SCAN+rVV10": 0.0, "HSE06-D3(BJ)": 0.12}, "band_edges_from_the_vacuum_eV": {"HSE06-D3(BJ)": {"highest_filled": -6.29, "lowest_empty": -6.17}}, "dipole_e_Å": -1.11, "positions_Å": "Si122 5.74 7.69 15.11; Si123 9.63 7.68 15.15; Ga139 7.70 7.69 13.77; Si151 7.70 5.75 12.39; Si155 7.69 9.63 12.39"}, {"state": "Ga in the top atomic layer, without that site's Cl", "formula": "GaSi₂₂₃H₃₂Cl₁₅", "forms_relaxed_by_dft": 1, "bonded_neighbours_Å": {"Ga11": "Si23 2.36, Si27 2.36, Si12 2.43"}, "loewdin_charges_e": {"Ga11": 0.1, "mean of all atoms": 0.04}, "gap_eV": {"r²SCAN+rVV10": 1.27, "HSE06-D3(BJ)": 1.7}, "band_edges_from_the_vacuum_eV": {"r²SCAN+rVV10": {"highest_filled": -6.0, "lowest_empty": -4.73}, "HSE06-D3(BJ)": {"highest_filled": -6.3, "lowest_empty": -4.61}}, "dipole_e_Å": -1.1, "positions_Å": "Ga11 8.54 7.69 24.27; Si12 10.95 7.69 24.56; Si23 7.73 5.69 23.30; Si27 7.73 9.68 23.30"}, {"state": "Cl₂ in the gas", "formula": "Cl₂", "bonded_neighbours_Å": {"Cl1": "Cl2 1.99"}, "loewdin_charges_e": {"Cl1": 0.05, "mean of all atoms": 0.05}, "homo_lumo_gap_eV": {"r²SCAN+rVV10": 3.47, "HSE06-D3(BJ)": 4.75}}]}, "run_times": ["a run of our DFT code that needed more memory, 8 runs (272 atoms): 430 to 795 s each on 16 vCPUs (AMD EPYC).", "r²SCAN+rVV10 relaxation in our DFT code, with the learned potential PET-MAD choosing the steps, 8 runs (272 atoms): 246 to 448 s each on 32 vCPUs (AMD EPYC, Intel Xeon).", "r²SCAN+rVV10 single point in our DFT code, with a search for lower electronic states, 9 runs (271 to 272 atoms): 205 to 940 s each on 16 vCPUs (AMD EPYC, Intel Xeon).", "r²SCAN+rVV10 relaxation in our DFT code, with the learned potential PET-MAD choosing the steps (271 atoms): 189 s on 16 vCPUs (AMD EPYC).", "r²SCAN+rVV10 relaxation of a molecule in our DFT code, with the learned potential PET-MAD choosing the steps (2 atoms): 25 s on 8 vCPUs (AMD EPYC).", "r²SCAN+rVV10 single point of a molecule in our DFT code, with a search for lower electronic states (2 atoms): 19 s on 8 vCPUs (AMD EPYC).", "rev-vdW-DF2 single point in our DFT code, with a search for lower electronic states, 9 runs (271 to 272 atoms): 119 to 560 s each on 16 vCPUs (AMD EPYC).", "RPBE single point in our DFT code, with a search for lower electronic states, 9 runs (271 to 272 atoms): 175 to 509 s each on 16 vCPUs (AMD EPYC, Intel Xeon).", "HSE06-D3(BJ) single point in our DFT code, with a search for lower electronic states, 9 runs (271 to 272 atoms): 35 to 54 s each on one H200.", "ωB97M-V single point in our DFT code, with a search for lower electronic states (271 atoms): 145 s on one H200.", "rev-vdW-DF2 single point of a molecule in our DFT code, with a search for lower electronic states (2 atoms): 15 s on 8 vCPUs (Intel Xeon).", "RPBE single point of a molecule in our DFT code, with a search for lower electronic states (2 atoms): 8 s on 8 vCPUs (Intel Xeon).", "HSE06-D3(BJ) single point of a molecule in our DFT code, with a search for lower electronic states (2 atoms): 13 s on 8 vCPUs (Intel Xeon).", "ωB97M-V single point of a molecule in our DFT code, with a search for lower electronic states (2 atoms): 32 s on 8 vCPUs (Intel Xeon)."]}